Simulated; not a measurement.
{"formula": "Zr8In2C3N3", "space_group": "P-3m1", "property": "optical response and colour of a metal", "method": {"name": "r²SCAN", "program": "dft", "known_error": "In our tests on 21 metals, its reflectance near 633 nm missed the measured one by 4 percentage points in the median, but by 19 to 28 in copper, TiN and AuAl₂, and in an earlier test by 38 in VN."}, "notes": ["The spectrum is that of independent particles, without local fields or spin–orbit coupling. The free electrons' damping isn't calculated, but taken as 0.1 eV. The transitions between bands are smeared by 0.1 eV, and their lifetimes, which would smooth peaks and dips, are left out.", "A reflectance is a flat surface's at normal incidence, and the colour is that of its mirror reflection in daylight. They and ε are means over polarisations. The film is free-standing and has that mean ε, and the sunlight is AM1.5G. The sphere is far smaller than the wavelength, and a value for a range is a mean over photon energy.", "The lowest plasmon is taken as the first energy at which ε₁ rises through zero with an ε₂ under 2, or under 5 if that zero is sharp. The strongest peak of energy loss can lie far higher. Over 8 eV ε₁ often grazes zero, so the plasmon can be many eV wide, and another zero could have counted. Its energy hasn't been tested against measurement."], "structure": {"cell": {"a": 3.322, "c": 25.516}, "sites": [["Zr", "2c", 0, 0, 0.1546], ["Zr", "2c", 0, 0, 0.3506], ["Zr", "2d", "1/3", "2/3", 0.0513], ["Zr", "2d", "1/3", "2/3", 0.4477], ["In", "2d", "1/3", "2/3", 0.2536], ["C", "1a", 0, 0, 0], ["C", "2d", "1/3", "2/3", 0.8905], ["N", "1b", 0, 0, 0.5], ["N", "2d", "1/3", "2/3", 0.6017]], "relaxed_in": "r²SCAN", "starting_structure": "a calculated one from the Open Quantum Materials Database"}, "values": {"unscreened_plasma_energy_of_free_electrons_eV": 2.63, "least_unscreened_plasma_energy_over_polarisations_eV": 1.72, "polarisation_of_plasmon_and_onset": "across c", "lowest_plasmon_eV": 14.87, "interband_onset_eV": null, "reflectance_percent": {"450 nm": 48, "550 nm": 55, "633 nm": 55, "650 nm": 56}, "permittivity_at_633_nm": {"ε1": 0.43, "ε2": 21}, "interband_ε2": {"0.5 eV": 47, "0.75 eV": 46, "1 eV": 36, "1.25 eV": 24, "1.5 eV": 26, "2 eV": 21, "3 eV": 11, "5 eV": 8.2}, "colour_CIELAB": {"L*": 79, "a*": -2, "b*": 7, "C*": 7}, "sunlight_absorbed_by_an_opaque_piece_percent": 44, "daylight_through_a_10_nm_film_percent": 23, "width_of_hyperbolic_range_eV": 0.0, "absorption_of_a_small_sphere_in_water_um2_per_um3": {"400 to 700 nm": 18, "700 to 1350 nm": 5.0}, "mean_interband_ε2_from_800_to_2500_nm": 35}, "ground_state": {"method": "r²SCAN", "program": "dft", "energy_above_hull_meV_per_atom": 31, "magnetic_order": "none"}, "notes_on_the_results": {"notes": ["The free electrons' plasma energy is 2.63 eV (3.0 across c and 1.7 along c). The plasmon is given for light polarised across c, where the crystal conducts best. That polarisation's ε₁ first rises through zero at 0.59 eV, but with an ε₂ of 53 that is too damped to count as a plasmon. The lowest zero that is sharp, or has little loss, is the plasmon at 14.87 eV.", "For light polarised across c, the ε₂ of the transitions between bands is already over 1 at 0.3 eV, the lowest energy that is looked at, so no onset is given. A clear window, in which it stays under 1 just above the plasmon, is looked for only where the plasmon lies under 5 eV.", "At 633 nm, by axis, ε is −2.8 + 19i across c and 6.9 + 26i along c.", "The absorption of a small sphere of it in water has no strong, clear peak between 0.5 and 5 eV, but rises to 50 μm² per μm³ by 5 eV. The sphere's plasmon needs ε₁ near −3.5 and a small ε₂.", "From 6.21 eV to 6.82 eV, ε₁ is negative for one polarisation and positive for another, and that is the widest of several such stretches. But to count as hyperbolic it has to be larger in size than ε₂ in both, and no such range is 0.05 eV wide. Within that stretch it comes nearest at 6.61 eV, where ε is 0.62 + 6.6i across c and −0.75 + 7.8i along c."]}, "run_times": {"this_property": ["r²SCAN single point with independent-particle optics (16 atoms, 338 k-points, 190 bands, k·p interpolation between the k-points): 2.2 min on 4 vCPUs (AMD EPYC)."]}}